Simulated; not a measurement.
{"material": "amorphous Nb₀.₈Ba₀.₂O₁.₆N₀.₄ on 4H-SiC", "family": "amorphous insulators on GaN and silicon carbide", "design": {"channel": "4H-SiC", "host": "Nb", "guest": "Ba", "share": 0.2, "nitrogen": 0.2}, "what": "one periodic stack of amorphous Nb₀.₈Ba₀.₂O₁.₆N₀.₄ and 4H-SiC(0001), with two interfaces", "formula": "Ba6Nb24C120H24N14O57Si120", "method": "Quenched from the melt with the learned potential PET-MAD, and partly relaxed in r²SCAN with the channel's inner planes held. The barriers use this stack's line-up, HSE06 edges for the channel, and dielectric-dependent PBE0 edges for the vibrating glass. The channel is two mirrored halves, whose backs are capped with hydrogen and face each other across a gap.", "check_against_measurements": {"summary": "Barriers for holes were compared with 18 photoemission values from three groups, mostly of simple oxides on GaN. A change of insulator within one group's values was 0.63 eV off, against 1.03 eV for predicting no change, but among the metal oxides alone it was hardly better than predicting no change. Barriers for electrons failed the same check (1.6 eV off, no better than no change), and oxynitrides, the interface's own dipole and the other properties are unchecked.", "properties": {"barrier for holes": {"bar": "missed, with an error in a change of 0.63 eV, where 0.5 was allowed and predicting no change gives 1.03", "least_change_taken_as_resolved": "0.65 eV"}}, "failed": {"barrier for electrons": "an error in a change of 1.63 eV, against a bar of 0.50 and 1.60 for predicting no change"}}, "known_limit": "Against 12 measured cases on GaN and SiC, ten of this method's conduction edges were within about 0.8 eV, as often high as low. MgO's was about 3 eV too low, and that of an oxide of Al and Ti 1.5 eV too high. So a change in the barrier for electrons between insulators was no better than predicting none.", "caveats": ["By our own rule, a cell is partly crystallised if its cations' strongest Bragg peak is over half a perfect crystal's. Glassy ones have 0.15 to 0.4 of it, and some lie between.", "The hybrid's gaps of these glasses can miss those of real films by about 2 eV either way. Silica's is 9.9 eV against a measured 8.9 (Afanas'ev and Stesmans, 2000), and MgO's barriers on GaN are 2.3 eV for holes and 0.1 for electrons, against a measured 1.2 and 2.8 (Supardan and colleagues, 2019)."], "quench_ps": 13.8, "partly_crystallised": false, "strongest_bragg_peak_of_the_cations": 0.262, "barriers_ev": {"electrons": -0.353, "holes": 1.405}, "r2scan_gap_at_one_k_point_ev": 2.205, "largest_force_left_ev_angstrom": 0.103, "structure_from_learned_potential": {"lattice_angstrom": [[9.228, 5.328, 0.0], [-9.228, 5.328, 0.0], [0.0, 0.0, 46.488]], "sites_fractional": [["Si", 0.0007, 0.5024, 0.5886], ["Si", 0.1661, 0.8316, 0.5904], ["Si", 0.003, 0.0105, 0.5919], ["Si", 0.1685, 0.3352, 0.5878], ["Si", 0.3338, 0.6674, 0.5896], ["Si", 0.3349, 0.1689, 0.5891], ["Si", 0.5028, 0.5029, 0.5883], ["Si", 0.6677, 0.8364, 0.5902], ["Si", 0.501, 0.9983, 0.5901], ["Si", 0.6639, 0.334, 0.59], ["Si", 0.8332, 0.6695, 0.5898], ["Si", 0.8342, 0.1708, 0.5895], ["C", 0.1677, 0.6682, 0.5754], ["C", 0.3338, 0.9998, 0.577], ["C", 0.1684, 0.1686, 0.5756], ["C", 0.3353, 0.5018, 0.5756], ["C", 0.5011, 0.8336, 0.5759], ["C", 0.5003, 0.3355, 0.5754], ["C", 0.6681, 0.6702, 0.5757], ["C", 0.8342, 0.003, 0.5769], ["C", 0.6659, 0.1679, 0.5768], ["C", 0.8322, 0.5014, 0.5766], ["C", 0.0011, 0.8387, 0.5779], ["C", 0.001, 0.3356, 0.5755], ["Si", 0.1671, 0.6672, 0.5353], ["Si", 0.3333, 0.9995, 0.5358], ["Si", 0.1666, 0.1665, 0.5353], ["Si", 0.3337, 0.5004, 0.5351], ["Si", 0.5002, 0.8334, 0.5355], ["Si", 0.5, 0.3337, 0.5351], ["Si", 0.6669, 0.6675, 0.5353], ["Si", 0.8334, 0.0003, 0.5359], ["Si", 0.6664, 0.1667, 0.5358], ["Si", 0.8328, 0.5002, 0.5356], ["Si", 0.0002, 0.8347, 0.5362], ["Si", 1.0, 0.3336, 0.5351], ["C", 0.1667, 0.5, 0.5219], ["C", 0.3333, 0.8333, 0.5219], ["C", 0.1667, 1.0, 0.5219], ["C", 0.3333, 0.3333, 0.5219], ["C", 0.5, 0.6667, 0.5219], ["C", 0.5, 0.1667, 0.5219], ["C", 0.6667, 0.5, 0.5219], ["C", 0.8333, 0.8333, 0.5219], ["C", 0.6667, 1.0, 0.5219], ["C", 0.8333, 0.3333, 0.5219], ["C", 0.0, 0.6667, 0.5219], ["C", 0.0, 0.1667, 0.5219], ["Si", 0.1667, 0.5, 0.4812], ["Si", 0.3333, 0.8333, 0.4812], ["Si", 0.1667, 1.0, 0.4812], ["Si", 0.3333, 0.3333, 0.4812], ["Si", 0.5, 0.6667, 0.4812], ["Si", 0.5, 0.1667, 0.4812], ["Si", 0.6667, 0.5, 0.4812], ["Si", 0.8333, 0.8333, 0.4812], ["Si", 0.6667, 1.0, 0.4812], ["Si", 0.8333, 0.3333, 0.4812], ["Si", 0.0, 0.6667, 0.4812], ["Si", 0.0, 0.1667, 0.4812], ["C", 0.1667, 0.6667, 0.4676], ["C", 0.3333, 0.0, 0.4676], ["C", 0.1667, 0.1667, 0.4676], ["C", 0.3333, 0.5, 0.4676], ["C", 0.5, 0.8333, 0.4676], ["C", 0.5, 0.3333, 0.4676], ["C", 0.6667, 0.6667, 0.4676], ["C", 0.8333, 0.0, 0.4676], ["C", 0.6667, 0.1667, 0.4676], ["C", 0.8333, 0.5, 0.4676], ["C", 0.0, 0.8333, 0.4676], ["C", 0.0, 0.3333, 0.4676], ["Si", 0.1667, 0.6667, 0.427], ["Si", 0.3333, 0.0, 0.427], ["Si", 0.1667, 0.1667, 0.427], ["Si", 0.3333, 0.5, 0.427], ["Si", 0.5, 0.8333, 0.427], ["Si", 0.5, 0.3333, 0.427], ["Si", 0.6667, 0.6667, 0.427], ["Si", 0.8333, 0.0, 0.427], ["Si", 0.6667, 0.1667, 0.427], ["Si", 0.8333, 0.5, 0.427], ["Si", 0.0, 0.8333, 0.427], ["Si", 0.0, 0.3333, 0.427], ["C", 1.0, 0.5, 0.4136], ["C", 0.1667, 0.8333, 0.4136], ["C", 0.0, 0.0, 0.4136], ["C", 0.1667, 0.3333, 0.4136], ["C", 0.3333, 0.6667, 0.4136], ["C", 0.3333, 0.1667, 0.4136], ["C", 0.5, 0.5, 0.4136], ["C", 0.6667, 0.8333, 0.4136], ["C", 0.5, 1.0, 0.4136], ["C", 0.6667, 0.3333, 0.4136], ["C", 0.8333, 0.6667, 0.4136], ["C", 0.8333, 0.1667, 0.4136], ["Si", 1.0, 0.5, 0.3728], ["Si", 0.1667, 0.8333, 0.3728], ["Si", 0.0, 0.0, 0.3728], ["Si", 0.1667, 0.3333, 0.3728], ["Si", 0.3333, 0.6667, 0.3728], ["Si", 0.3333, 0.1667, 0.3728], ["Si", 0.5, 0.5, 0.3728], ["Si", 0.6667, 0.8333, 0.3728], ["Si", 0.5, 1.0, 0.3728], ["Si", 0.6667, 0.3333, 0.3728], ["Si", 0.8333, 0.6667, 0.3728], ["Si", 0.8333, 0.1667, 0.3728], ["C", 0.1667, 0.6667, 0.3593], ["C", 0.3333, 0.0, 0.3593], ["C", 0.1667, 0.1667, 0.3593], ["C", 0.3333, 0.5, 0.3593], ["C", 0.5, 0.8333, 0.3593], ["C", 0.5, 0.3333, 0.3593], ["C", 0.6667, 0.6667, 0.3593], ["C", 0.8333, 0.0, 0.3593], ["C", 0.6667, 0.1667, 0.3593], ["C", 0.8333, 0.5, 0.3593], ["C", 0.0, 0.8333, 0.3593], ["C", 0.0, 0.3333, 0.3593], ["H", 0.1667, 0.6667, 0.3363], ["H", 0.3333, 0.0, 0.3363], ["H", 0.1667, 0.1667, 0.3363], ["H", 0.3333, 0.5, 0.3363], ["H", 0.5, 0.8333, 0.3363], ["H", 0.5, 0.3333, 0.3363], ["H", 0.6667, 0.6667, 0.3363], ["H", 0.8333, 0.0, 0.3363], ["H", 0.6667, 0.1667, 0.3363], ["H", 0.8333, 0.5, 0.3363], ["H", 0.0, 0.8333, 0.3363], ["H", 0.0, 0.3333, 0.3363], ["Si", 0.998, 0.5046, 0.9988], ["Si", 0.1692, 0.8388, 0.9997], ["Si", 0.9992, 0.003, 0.0002], ["Si", 0.1675, 0.3349, 0.0001], ["Si", 0.3355, 0.6724, 0.9994], ["Si", 0.3306, 0.1675, 0.0002], ["Si", 0.4979, 0.4989, 0.0015], ["Si", 0.6647, 0.8332, 0.9998], ["Si", 0.4999, 0.0026, 0.0006], ["Si", 0.6675, 0.3339, 0.9999], ["Si", 0.8316, 0.6667, 0.0], ["Si", 0.8302, 0.1689, 0.9995], ["C", 0.1666, 0.6694, 0.0125], ["C", 0.3335, 0.0032, 0.014], ["C", 0.1652, 0.168, 0.0141], ["C", 0.3323, 0.5026, 0.013], ["C", 0.5007, 0.8358, 0.014], ["C", 0.499, 0.3328, 0.0133], ["C", 0.6656, 0.6672, 0.0139], ["C", 0.8323, 0.0016, 0.0127], ["C", 0.6661, 0.1684, 0.0142], ["C", 0.8325, 0.5015, 0.0138], ["C", 0.9994, 0.8354, 0.0125], ["C", 0.0, 0.3365, 0.0121], ["Si", 0.1667, 0.6672, 0.0536], ["Si", 0.3335, 0.0006, 0.0543], ["Si", 0.1664, 0.1667, 0.0544], ["Si", 0.333, 0.5007, 0.0541], ["Si", 0.5002, 0.8338, 0.0542], ["Si", 0.5, 0.3329, 0.0541], ["Si", 0.6665, 0.6668, 0.0543], ["Si", 0.8329, 0.0003, 0.0538], ["Si", 0.6666, 0.1669, 0.0543], ["Si", 0.8332, 0.5002, 0.0541], ["Si", 1.0, 0.8337, 0.0538], ["Si", 0.9999, 0.3341, 0.0535], ["C", 0.1667, 0.5, 0.0676], ["C", 0.3333, 0.8333, 0.0676], ["C", 0.1667, 1.0, 0.0676], ["C", 0.3333, 0.3333, 0.0676], ["C", 0.5, 0.6667, 0.0676], ["C", 0.5, 0.1667, 0.0676], ["C", 0.6667, 0.5, 0.0676], ["C", 0.8333, 0.8333, 0.0676], ["C", 0.6667, 1.0, 0.0676], ["C", 0.8333, 0.3333, 0.0676], ["C", 0.0, 0.6667, 0.0676], ["C", 0.0, 0.1667, 0.0676], ["Si", 0.1667, 0.5, 0.1083], ["Si", 0.3333, 0.8333, 0.1083], ["Si", 0.1667, 1.0, 0.1083], ["Si", 0.3333, 0.3333, 0.1083], ["Si", 0.5, 0.6667, 0.1083], ["Si", 0.5, 0.1667, 0.1083], ["Si", 0.6667, 0.5, 0.1083], ["Si", 0.8333, 0.8333, 0.1083], ["Si", 0.6667, 1.0, 0.1083], ["Si", 0.8333, 0.3333, 0.1083], ["Si", 0.0, 0.6667, 0.1083], ["Si", 0.0, 0.1667, 0.1083], ["C", 0.1667, 0.6667, 0.1219], ["C", 0.3333, 0.0, 0.1219], ["C", 0.1667, 0.1667, 0.1219], ["C", 0.3333, 0.5, 0.1219], ["C", 0.5, 0.8333, 0.1219], ["C", 0.5, 0.3333, 0.1219], ["C", 0.6667, 0.6667, 0.1219], ["C", 0.8333, 0.0, 0.1219], ["C", 0.6667, 0.1667, 0.1219], ["C", 0.8333, 0.5, 0.1219], ["C", 0.0, 0.8333, 0.1219], ["C", 0.0, 0.3333, 0.1219], ["Si", 0.1667, 0.6667, 0.1625], ["Si", 0.3333, 0.0, 0.1625], ["Si", 0.1667, 0.1667, 0.1625], ["Si", 0.3333, 0.5, 0.1625], ["Si", 0.5, 0.8333, 0.1625], ["Si", 0.5, 0.3333, 0.1625], ["Si", 0.6667, 0.6667, 0.1625], ["Si", 0.8333, 0.0, 0.1625], ["Si", 0.6667, 0.1667, 0.1625], ["Si", 0.8333, 0.5, 0.1625], ["Si", 0.0, 0.8333, 0.1625], ["Si", 0.0, 0.3333, 0.1625], ["C", 1.0, 0.5, 0.1759], ["C", 0.1667, 0.8333, 0.1759], ["C", 0.0, 0.0, 0.1759], ["C", 0.1667, 0.3333, 0.1759], ["C", 0.3333, 0.6667, 0.1759], ["C", 0.3333, 0.1667, 0.1759], ["C", 0.5, 0.5, 0.1759], ["C", 0.6667, 0.8333, 0.1759], ["C", 0.5, 1.0, 0.1759], ["C", 0.6667, 0.3333, 0.1759], ["C", 0.8333, 0.6667, 0.1759], ["C", 0.8333, 0.1667, 0.1759], ["Si", 1.0, 0.5, 0.2166], ["Si", 0.1667, 0.8333, 0.2166], ["Si", 0.0, 0.0, 0.2166], ["Si", 0.1667, 0.3333, 0.2166], ["Si", 0.3333, 0.6667, 0.2166], ["Si", 0.3333, 0.1667, 0.2166], ["Si", 0.5, 0.5, 0.2166], ["Si", 0.6667, 0.8333, 0.2166], ["Si", 0.5, 1.0, 0.2166], ["Si", 0.6667, 0.3333, 0.2166], ["Si", 0.8333, 0.6667, 0.2166], ["Si", 0.8333, 0.1667, 0.2166], ["C", 0.1667, 0.6667, 0.2302], ["C", 0.3333, 0.0, 0.2302], ["C", 0.1667, 0.1667, 0.2302], ["C", 0.3333, 0.5, 0.2302], ["C", 0.5, 0.8333, 0.2302], ["C", 0.5, 0.3333, 0.2302], ["C", 0.6667, 0.6667, 0.2302], ["C", 0.8333, 0.0, 0.2302], ["C", 0.6667, 0.1667, 0.2302], ["C", 0.8333, 0.5, 0.2302], ["C", 0.0, 0.8333, 0.2302], ["C", 0.0, 0.3333, 0.2302], ["H", 0.1667, 0.6667, 0.2532], ["H", 0.3333, 0.0, 0.2532], ["H", 0.1667, 0.1667, 0.2532], ["H", 0.3333, 0.5, 0.2532], ["H", 0.5, 0.8333, 0.2532], ["H", 0.5, 0.3333, 0.2532], ["H", 0.6667, 0.6667, 0.2532], ["H", 0.8333, 0.0, 0.2532], ["H", 0.6667, 0.1667, 0.2532], ["H", 0.8333, 0.5, 0.2532], ["H", 0.0, 0.8333, 0.2532], ["H", 0.0, 0.3333, 0.2532], ["O", 0.006, 0.5131, 0.6236], ["O", 0.7868, 0.7564, 0.686], ["N", 0.2613, 0.526, 0.857], ["Nb", 0.1457, 0.5307, 0.8225], ["Nb", 0.6772, 0.6862, 0.65], ["Nb", 0.9991, 0.2174, 0.6499], ["O", 0.671, 0.1253, 0.8502], ["O", 0.5594, 0.5361, 0.7306], ["O", 0.0012, 0.6649, 0.9096], ["O", 0.1419, 0.6967, 0.8254], ["O", 0.2685, 0.563, 0.793], ["N", 0.1542, 0.4716, 0.669], ["O", 0.8625, 0.6139, 0.7336], ["O", 0.0514, 0.2064, 0.91], ["N", 0.5958, 0.9783, 0.6885], ["O", 0.3138, 0.161, 0.9647], ["Nb", 0.492, 0.2946, 0.6531], ["Nb", 0.8719, 0.5387, 0.9334], ["O", 0.9863, 0.5172, 0.9639], ["O", 0.3532, 0.6925, 0.9645], ["O", 0.5542, 0.5426, 0.8558], ["Nb", 0.4418, 0.0233, 0.7124], ["N", 0.8177, 0.6579, 0.9629], ["Nb", 0.7057, 0.5846, 0.8272], ["O", 0.2532, 0.9804, 0.7196], ["Ba", 0.5016, 0.7063, 0.7631], ["Nb", 0.3369, 0.506, 0.6525], ["O", 0.6476, 0.4723, 0.6739], ["Nb", 0.497, 0.8487, 0.6552], ["O", 0.1733, 0.2012, 0.8537], ["Nb", 0.9152, 0.2464, 0.7669], ["O", 0.3461, 0.1768, 0.6242], ["O", 0.346, 0.8549, 0.9168], ["O", 0.807, 0.3494, 0.9152], ["Nb", 0.7192, 0.5834, 0.7097], ["O", 0.5035, 0.9142, 0.8038], ["Nb", 0.6831, 0.1809, 0.9366], ["O", 0.697, 0.548, 0.9143], ["O", 0.3324, 0.408, 0.8975], ["Nb", 0.1335, 0.3185, 0.8733], ["O", 0.9058, 0.2731, 0.6868], ["O", 0.6207, 0.5757, 0.7933], ["Ba", 0.4655, 0.2595, 0.8729], ["O", 0.3652, 0.9846, 0.8546], ["O", 0.5095, 0.5074, 0.6246], ["Nb", 0.1189, 0.4361, 0.7116], ["Ba", 0.1075, 0.9466, 0.6705], ["N", 0.6627, 0.8285, 0.628], ["O", 0.6502, 0.0095, 0.9178], ["Nb", 0.328, 0.993, 0.9369], ["O", 0.0153, 0.0452, 0.6266], ["O", 0.6775, 0.3315, 0.9649], ["O", 0.2572, 0.6061, 0.7271], ["O", 0.3177, 0.8127, 0.672], ["Nb", 0.436, 0.5907, 0.8772], ["O", 0.0282, 0.6612, 0.6795], ["N", 0.9857, 0.3469, 0.8526], ["O", 0.1684, 0.3031, 0.7193], ["O", 0.5074, 0.7931, 0.8625], ["O", 0.9753, 0.4065, 0.7409], ["O", 0.1754, 0.322, 0.9647], ["O", 0.641, 0.3258, 0.6249], ["N", 0.8562, 0.1871, 0.6265], ["Nb", 0.7962, 0.0832, 0.7013], ["Nb", 0.5047, 0.9458, 0.8432], ["O", 0.0078, 0.0211, 0.964], ["O", 0.1584, 0.8123, 0.6256], ["O", 0.4351, 0.9081, 0.7477], ["Ba", 0.087, 0.8382, 0.8654], ["O", 0.5023, 0.1594, 0.92], ["O", 0.7344, 0.1834, 0.7923], ["N", 0.6537, 0.8185, 0.9626], ["Ba", 0.342, 0.2702, 0.7529], ["Nb", 0.539, 0.0792, 0.7729], ["O", 0.8648, 0.7572, 0.8327], ["O", 0.8163, 0.1714, 0.9646], ["O", 0.9618, 0.4146, 0.7991], ["N", 0.3335, 0.66, 0.6265], ["O", 0.1721, 0.3367, 0.6233], ["Nb", 0.1422, 0.1651, 0.9398], ["O", 0.4987, 0.4939, 0.9657], ["O", 0.5235, 0.6901, 0.9148], ["O", 0.505, 0.9805, 0.6252], ["Nb", 0.816, 0.3048, 0.8307], ["O", 0.3501, 0.3407, 0.6677], ["N", 0.7414, 0.4261, 0.837], ["Nb", 0.6469, 0.6362, 0.9436], ["O", 0.9299, 0.0528, 0.6787], ["O", 0.2109, 0.0596, 0.9153], ["Ba", 0.1193, 0.7099, 0.7557], ["N", 0.4992, 0.0035, 0.9635], ["O", 0.4557, 0.1449, 0.6768], ["Nb", 0.5079, 0.8378, 0.9394], ["O", 0.1861, 0.8621, 0.9648], ["N", 0.7998, 0.0816, 0.7413], ["O", 0.0582, 0.2218, 0.7784], ["O", 0.8167, 0.6723, 0.6251], ["N", 0.498, 0.6638, 0.671], ["Nb", 0.1359, 0.6474, 0.6518], ["N", 0.5517, 0.182, 0.7364], ["O", 0.4187, 0.1248, 0.79]]}, "structure_after_r2scan": {"lattice_angstrom": [[9.228, 5.328, 0.0], [-9.228, 5.328, 0.0], [0.0, 0.0, 46.488]], "sites_fractional": [["Si", 0.0004, 0.5005, 0.5889], ["Si", 0.1659, 0.8293, 0.5904], ["Si", 0.0028, 0.0076, 0.5909], ["Si", 0.1677, 0.3335, 0.5877], ["Si", 0.3333, 0.6656, 0.5894], ["Si", 0.3342, 0.1663, 0.589], ["Si", 0.5027, 0.501, 0.5883], ["Si", 0.6671, 0.8343, 0.5901], ["Si", 0.5004, 0.9961, 0.59], ["Si", 0.6629, 0.3314, 0.59], ["Si", 0.8325, 0.6675, 0.5898], ["Si", 0.8335, 0.1684, 0.5891], ["C", 0.167, 0.6661, 0.5755], ["C", 0.3332, 0.9977, 0.577], ["C", 0.1685, 0.1673, 0.5755], ["C", 0.335, 0.4999, 0.5757], ["C", 0.5005, 0.832, 0.5758], ["C", 0.4997, 0.3335, 0.5754], ["C", 0.6676, 0.6682, 0.5757], ["C", 0.8338, 0.0009, 0.5766], ["C", 0.6655, 0.166, 0.5767], ["C", 0.8318, 0.4995, 0.5768], ["C", 0.0009, 0.8364, 0.5778], ["C", 0.0003, 0.3341, 0.5755], ["Si", 0.167, 0.6668, 0.5353], ["Si", 0.3332, 0.9991, 0.5358], ["Si", 0.1668, 0.1664, 0.5352], ["Si", 0.3337, 0.5, 0.5351], ["Si", 0.5001, 0.833, 0.5354], ["Si", 0.4999, 0.3334, 0.5352], ["Si", 0.6668, 0.6671, 0.5352], ["Si", 0.8333, 0.9999, 0.5357], ["Si", 0.6663, 0.1663, 0.5357], ["Si", 0.8327, 0.4998, 0.5357], ["Si", 0.0002, 0.8342, 0.5362], ["Si", 0.9999, 0.3334, 0.5351], ["C", 0.1667, 0.5, 0.5219], ["C", 0.3333, 0.8333, 0.5219], ["C", 0.1667, 1.0, 0.5219], ["C", 0.3333, 0.3333, 0.5219], ["C", 0.5, 0.6667, 0.5219], ["C", 0.5, 0.1667, 0.5219], ["C", 0.6667, 0.5, 0.5219], ["C", 0.8333, 0.8333, 0.5219], ["C", 0.6667, 1.0, 0.5219], ["C", 0.8333, 0.3333, 0.5219], ["C", 0.0, 0.6667, 0.5219], ["C", 0.0, 0.1667, 0.5219], ["Si", 0.1667, 0.5, 0.4812], ["Si", 0.3333, 0.8333, 0.4812], ["Si", 0.1667, 1.0, 0.4812], ["Si", 0.3333, 0.3333, 0.4812], ["Si", 0.5, 0.6667, 0.4812], ["Si", 0.5, 0.1667, 0.4812], ["Si", 0.6667, 0.5, 0.4812], ["Si", 0.8333, 0.8333, 0.4812], ["Si", 0.6667, 1.0, 0.4812], ["Si", 0.8333, 0.3333, 0.4812], ["Si", 0.0, 0.6667, 0.4812], ["Si", 0.0, 0.1667, 0.4812], ["C", 0.1667, 0.6667, 0.4676], ["C", 0.3333, 0.0, 0.4676], ["C", 0.1667, 0.1667, 0.4676], ["C", 0.3333, 0.5, 0.4676], ["C", 0.5, 0.8333, 0.4676], ["C", 0.5, 0.3333, 0.4676], ["C", 0.6667, 0.6667, 0.4676], ["C", 0.8333, 0.0, 0.4676], ["C", 0.6667, 0.1667, 0.4676], ["C", 0.8333, 0.5, 0.4676], ["C", 0.0, 0.8333, 0.4676], ["C", 0.0, 0.3333, 0.4676], ["Si", 0.1667, 0.6667, 0.427], ["Si", 0.3333, 0.0, 0.427], ["Si", 0.1667, 0.1667, 0.427], ["Si", 0.3333, 0.5, 0.427], ["Si", 0.5, 0.8333, 0.427], ["Si", 0.5, 0.3333, 0.427], ["Si", 0.6667, 0.6667, 0.427], ["Si", 0.8333, 0.0, 0.427], ["Si", 0.6667, 0.1667, 0.427], ["Si", 0.8333, 0.5, 0.427], ["Si", 0.0, 0.8333, 0.427], ["Si", 0.0, 0.3333, 0.427], ["C", 1.0, 0.5, 0.4136], ["C", 0.1667, 0.8333, 0.4136], ["C", 0.0, 0.0, 0.4136], ["C", 0.1667, 0.3333, 0.4136], ["C", 0.3333, 0.6667, 0.4136], ["C", 0.3333, 0.1667, 0.4136], ["C", 0.5, 0.5, 0.4136], ["C", 0.6667, 0.8333, 0.4136], ["C", 0.5, 1.0, 0.4136], ["C", 0.6667, 0.3333, 0.4136], ["C", 0.8333, 0.6667, 0.4136], ["C", 0.8333, 0.1667, 0.4136], ["Si", 1.0, 0.5, 0.3728], ["Si", 0.1667, 0.8333, 0.3728], ["Si", 0.0, 0.0, 0.3728], ["Si", 0.1667, 0.3333, 0.3728], ["Si", 0.3333, 0.6667, 0.3728], ["Si", 0.3333, 0.1667, 0.3728], ["Si", 0.5, 0.5, 0.3728], ["Si", 0.6667, 0.8333, 0.3728], ["Si", 0.5, 1.0, 0.3728], ["Si", 0.6667, 0.3333, 0.3728], ["Si", 0.8333, 0.6667, 0.3728], ["Si", 0.8333, 0.1667, 0.3728], ["C", 0.1667, 0.6667, 0.3593], ["C", 0.3333, 0.0, 0.3593], ["C", 0.1667, 0.1667, 0.3593], ["C", 0.3333, 0.5, 0.3593], ["C", 0.5, 0.8333, 0.3593], ["C", 0.5, 0.3333, 0.3593], ["C", 0.6667, 0.6667, 0.3593], ["C", 0.8333, 0.0, 0.3593], ["C", 0.6667, 0.1667, 0.3593], ["C", 0.8333, 0.5, 0.3593], ["C", 0.0, 0.8333, 0.3593], ["C", 0.0, 0.3333, 0.3593], ["H", 0.1667, 0.6667, 0.3363], ["H", 0.3333, 0.0, 0.3363], ["H", 0.1667, 0.1667, 0.3363], ["H", 0.3333, 0.5, 0.3363], ["H", 0.5, 0.8333, 0.3363], ["H", 0.5, 0.3333, 0.3363], ["H", 0.6667, 0.6667, 0.3363], ["H", 0.8333, 0.0, 0.3363], ["H", 0.6667, 0.1667, 0.3363], ["H", 0.8333, 0.5, 0.3363], ["H", 0.0, 0.8333, 0.3363], ["H", 0.0, 0.3333, 0.3363], ["Si", 0.9977, 0.502, 0.9988], ["Si", 0.1686, 0.8357, 0.9999], ["Si", 0.9988, 0.0005, 0.0004], ["Si", 0.1674, 0.3322, 0.9999], ["Si", 0.3347, 0.6695, 0.9995], ["Si", 0.3308, 0.1651, 0.0003], ["Si", 0.4976, 0.4966, 0.0015], ["Si", 0.6645, 0.8304, 0.9997], ["Si", 0.4998, 0.9997, 0.0005], ["Si", 0.6671, 0.3314, 0.9997], ["Si", 0.8318, 0.6641, 0.0002], ["Si", 0.83, 0.1664, 0.9996], ["C", 0.1661, 0.6668, 0.0126], ["C", 0.3336, 0.0009, 0.014], ["C", 0.1653, 0.1658, 0.0141], ["C", 0.3319, 0.5002, 0.013], ["C", 0.5004, 0.8334, 0.014], ["C", 0.4989, 0.3308, 0.0132], ["C", 0.6655, 0.665, 0.0139], ["C", 0.832, 0.9995, 0.0127], ["C", 0.6658, 0.1661, 0.0141], ["C", 0.8323, 0.499, 0.0137], ["C", 0.9994, 0.8334, 0.0127], ["C", 0.0, 0.3343, 0.0119], ["Si", 0.1665, 0.6666, 0.0536], ["Si", 0.3336, 0.0003, 0.0543], ["Si", 0.1663, 0.1663, 0.0544], ["Si", 0.3328, 0.5002, 0.054], ["Si", 0.5002, 0.8334, 0.0542], ["Si", 0.4999, 0.3324, 0.0541], ["Si", 0.6664, 0.6665, 0.0543], ["Si", 0.8327, 0.9997, 0.0538], ["Si", 0.6664, 0.1665, 0.0542], ["Si", 0.8331, 0.4997, 0.0541], ["Si", 0.9999, 0.8333, 0.0539], ["Si", 0.9999, 0.3337, 0.0535], ["C", 0.1667, 0.5, 0.0676], ["C", 0.3333, 0.8333, 0.0676], ["C", 0.1667, 1.0, 0.0676], ["C", 0.3333, 0.3333, 0.0676], ["C", 0.5, 0.6667, 0.0676], ["C", 0.5, 0.1667, 0.0676], ["C", 0.6667, 0.5, 0.0676], ["C", 0.8333, 0.8333, 0.0676], ["C", 0.6667, 1.0, 0.0676], ["C", 0.8333, 0.3333, 0.0676], ["C", 0.0, 0.6667, 0.0676], ["C", 0.0, 0.1667, 0.0676], ["Si", 0.1667, 0.5, 0.1083], ["Si", 0.3333, 0.8333, 0.1083], ["Si", 0.1667, 1.0, 0.1083], ["Si", 0.3333, 0.3333, 0.1083], ["Si", 0.5, 0.6667, 0.1083], ["Si", 0.5, 0.1667, 0.1083], ["Si", 0.6667, 0.5, 0.1083], ["Si", 0.8333, 0.8333, 0.1083], ["Si", 0.6667, 1.0, 0.1083], ["Si", 0.8333, 0.3333, 0.1083], ["Si", 0.0, 0.6667, 0.1083], ["Si", 0.0, 0.1667, 0.1083], ["C", 0.1667, 0.6667, 0.1219], ["C", 0.3333, 0.0, 0.1219], ["C", 0.1667, 0.1667, 0.1219], ["C", 0.3333, 0.5, 0.1219], ["C", 0.5, 0.8333, 0.1219], ["C", 0.5, 0.3333, 0.1219], ["C", 0.6667, 0.6667, 0.1219], ["C", 0.8333, 0.0, 0.1219], ["C", 0.6667, 0.1667, 0.1219], ["C", 0.8333, 0.5, 0.1219], ["C", 0.0, 0.8333, 0.1219], ["C", 0.0, 0.3333, 0.1219], ["Si", 0.1667, 0.6667, 0.1625], ["Si", 0.3333, 0.0, 0.1625], ["Si", 0.1667, 0.1667, 0.1625], ["Si", 0.3333, 0.5, 0.1625], ["Si", 0.5, 0.8333, 0.1625], ["Si", 0.5, 0.3333, 0.1625], ["Si", 0.6667, 0.6667, 0.1625], ["Si", 0.8333, 0.0, 0.1625], ["Si", 0.6667, 0.1667, 0.1625], ["Si", 0.8333, 0.5, 0.1625], ["Si", 0.0, 0.8333, 0.1625], ["Si", 0.0, 0.3333, 0.1625], ["C", 1.0, 0.5, 0.1759], ["C", 0.1667, 0.8333, 0.1759], ["C", 0.0, 0.0, 0.1759], ["C", 0.1667, 0.3333, 0.1759], ["C", 0.3333, 0.6667, 0.1759], ["C", 0.3333, 0.1667, 0.1759], ["C", 0.5, 0.5, 0.1759], ["C", 0.6667, 0.8333, 0.1759], ["C", 0.5, 1.0, 0.1759], ["C", 0.6667, 0.3333, 0.1759], ["C", 0.8333, 0.6667, 0.1759], ["C", 0.8333, 0.1667, 0.1759], ["Si", 1.0, 0.5, 0.2166], ["Si", 0.1667, 0.8333, 0.2166], ["Si", 0.0, 0.0, 0.2166], ["Si", 0.1667, 0.3333, 0.2166], ["Si", 0.3333, 0.6667, 0.2166], ["Si", 0.3333, 0.1667, 0.2166], ["Si", 0.5, 0.5, 0.2166], ["Si", 0.6667, 0.8333, 0.2166], ["Si", 0.5, 1.0, 0.2166], ["Si", 0.6667, 0.3333, 0.2166], ["Si", 0.8333, 0.6667, 0.2166], ["Si", 0.8333, 0.1667, 0.2166], ["C", 0.1667, 0.6667, 0.2302], ["C", 0.3333, 0.0, 0.2302], ["C", 0.1667, 0.1667, 0.2302], ["C", 0.3333, 0.5, 0.2302], ["C", 0.5, 0.8333, 0.2302], ["C", 0.5, 0.3333, 0.2302], ["C", 0.6667, 0.6667, 0.2302], ["C", 0.8333, 0.0, 0.2302], ["C", 0.6667, 0.1667, 0.2302], ["C", 0.8333, 0.5, 0.2302], ["C", 0.0, 0.8333, 0.2302], ["C", 0.0, 0.3333, 0.2302], ["H", 0.1667, 0.6667, 0.2532], ["H", 0.3333, 0.0, 0.2532], ["H", 0.1667, 0.1667, 0.2532], ["H", 0.3333, 0.5, 0.2532], ["H", 0.5, 0.8333, 0.2532], ["H", 0.5, 0.3333, 0.2532], ["H", 0.6667, 0.6667, 0.2532], ["H", 0.8333, 0.0, 0.2532], ["H", 0.6667, 0.1667, 0.2532], ["H", 0.8333, 0.5, 0.2532], ["H", 0.0, 0.8333, 0.2532], ["H", 0.0, 0.3333, 0.2532], ["O", 0.0057, 0.5076, 0.624], ["O", 0.7836, 0.7454, 0.6864], ["N", 0.2702, 0.5074, 0.8571], ["Nb", 0.1586, 0.5011, 0.8207], ["Nb", 0.6779, 0.6849, 0.6498], ["Nb", 0.995, 0.2015, 0.6484], ["O", 0.6792, 0.1043, 0.8482], ["O", 0.5665, 0.5377, 0.7308], ["O", 0.9981, 0.6555, 0.9092], ["O", 0.1649, 0.6731, 0.8221], ["O", 0.2837, 0.511, 0.7932], ["N", 0.1644, 0.4817, 0.6713], ["O", 0.862, 0.5958, 0.7333], ["O", 0.0603, 0.1991, 0.9096], ["N", 0.5975, 0.9731, 0.6883], ["O", 0.3139, 0.1553, 0.9647], ["Nb", 0.4908, 0.2898, 0.653], ["Nb", 0.8701, 0.5308, 0.9335], ["O", 0.9864, 0.5124, 0.9637], ["O", 0.3513, 0.6879, 0.9646], ["O", 0.5685, 0.5297, 0.8555], ["Nb", 0.4464, 0.0171, 0.7123], ["N", 0.8178, 0.6525, 0.9631], ["Nb", 0.7058, 0.5545, 0.8251], ["O", 0.2528, 0.9523, 0.7184], ["Ba", 0.5094, 0.7044, 0.7627], ["Nb", 0.3359, 0.5051, 0.6522], ["O", 0.6436, 0.461, 0.674], ["Nb", 0.4952, 0.8441, 0.6547], ["O", 0.1918, 0.1835, 0.8536], ["Nb", 0.9187, 0.2214, 0.7663], ["O", 0.343, 0.1701, 0.6241], ["O", 0.3446, 0.8459, 0.9168], ["O", 0.8006, 0.3415, 0.9151], ["Nb", 0.7209, 0.5734, 0.7094], ["O", 0.5082, 0.8997, 0.8028], ["Nb", 0.6799, 0.1718, 0.937], ["O", 0.696, 0.5445, 0.9142], ["O", 0.3447, 0.3899, 0.8968], ["Nb", 0.1464, 0.2984, 0.8728], ["O", 0.9198, 0.2611, 0.6865], ["O", 0.5992, 0.524, 0.7928], ["Ba", 0.474, 0.2421, 0.8719], ["O", 0.3707, 0.9615, 0.8546], ["O", 0.5113, 0.5056, 0.6246], ["Nb", 0.1316, 0.4216, 0.7129], ["Ba", 0.1246, 0.9535, 0.6696], ["N", 0.6624, 0.8261, 0.6278], ["O", 0.6483, 0.0018, 0.9175], ["Nb", 0.3257, 0.9836, 0.9371], ["O", 0.0151, 0.0412, 0.6258], ["O", 0.6756, 0.326, 0.9647], ["O", 0.2611, 0.5908, 0.7303], ["O", 0.318, 0.8088, 0.6715], ["Nb", 0.4458, 0.5734, 0.8772], ["O", 0.0256, 0.6648, 0.6789], ["N", 0.9981, 0.3206, 0.8505], ["O", 0.1899, 0.2952, 0.7202], ["O", 0.5176, 0.7732, 0.8606], ["O", 0.9789, 0.3809, 0.7407], ["O", 0.1753, 0.3161, 0.9646], ["O", 0.6389, 0.32, 0.6248], ["N", 0.8523, 0.1781, 0.6262], ["Nb", 0.7994, 0.0702, 0.7005], ["Nb", 0.5103, 0.9248, 0.8423], ["O", 0.0056, 0.0141, 0.9641], ["O", 0.1587, 0.8084, 0.6256], ["O", 0.4392, 0.9006, 0.7476], ["Ba", 0.0908, 0.8099, 0.8619], ["O", 0.4993, 0.1497, 0.9199], ["O", 0.7388, 0.1677, 0.7908], ["N", 0.652, 0.8135, 0.9624], ["Ba", 0.3505, 0.2965, 0.765], ["Nb", 0.5392, 0.0712, 0.7728], ["O", 0.8698, 0.7271, 0.8264], ["O", 0.8147, 0.1658, 0.9646], ["O", 0.9703, 0.3946, 0.7983], ["N", 0.3329, 0.6557, 0.6263], ["O", 0.1676, 0.3343, 0.6234], ["Nb", 0.1449, 0.1572, 0.9407], ["O", 0.498, 0.491, 0.9658], ["O", 0.518, 0.6794, 0.9145], ["O", 0.504, 0.9774, 0.6251], ["Nb", 0.826, 0.2839, 0.8295], ["O", 0.3465, 0.3357, 0.666], ["N", 0.7463, 0.402, 0.8365], ["Nb", 0.6495, 0.6315, 0.944], ["O", 0.9212, 0.0307, 0.6769], ["O", 0.2065, 0.0457, 0.9159], ["Ba", 0.1207, 0.7094, 0.7525], ["N", 0.4994, 0.9978, 0.9633], ["O", 0.452, 0.14, 0.6773], ["Nb", 0.5053, 0.8284, 0.939], ["O", 0.1846, 0.8554, 0.965], ["N", 0.8084, 0.0584, 0.7405], ["O", 0.0579, 0.1949, 0.7802], ["O", 0.8165, 0.6696, 0.6251], ["N", 0.4986, 0.6606, 0.6712], ["Nb", 0.1331, 0.6426, 0.6524], ["N", 0.5533, 0.1737, 0.7373], ["O", 0.4204, 0.1126, 0.792]]}, "definitions": "The barrier for holes is the channel's valence edge less the insulator's, and that for electrons is the insulator's conduction edge less the channel's. By our own rule, the glass's valence edge passes over one filled level for every 20 anions, which in oxides usually puts it 0.2 to 0.7 eV under the highest, and with nitrogen can put it further. Its conduction edge passes over up to as many empty levels that are spread over fewer than ten atoms.", "run_times": ["r²SCAN and HSE06 on the channel's crystal (8 atoms): 8 s on 16 vCPUs (Intel Xeon).", "melt, quench and vibrations of the glass with PET-MAD, 6 runs (105 atoms): 2,653 to 2,904 s each on 4 vCPUs (AMD EPYC).", "r²SCAN relaxation of the glass in the DFT code, 6 runs (105 atoms): 193 to 1,558 s each on 16 vCPUs (AMD EPYC, Intel Xeon).", "levels of the glass in the DFT code, once with HSE06 and twice with dielectric-dependent PBE0, 6 runs (105 atoms): 345 to 548 s each on 16 vCPUs (AMD EPYC, Intel Xeon).", "melt and quench of the insulator on the channel with PET-MAD, 10 runs (269 atoms): 1,257 to 3,657 s each on 16 vCPUs (AMD EPYC).", "r²SCAN relaxation of the stack in the DFT code, 10 runs (365 atoms): 200 to 943 s each on 16 vCPUs (AMD EPYC, Intel Xeon)."]}